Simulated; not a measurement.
{"series": "water at one passivated site (at H132, a dangling bond on Si, backed by three Si (a centre of the Pb family)) in a stack of SiO₂ on Si(001), by the passivant", "what_changes": "the passivant", "about": "These values are gathered from the members' own records, and the series may have further members that aren't given here. A pair of members is compared in the methods that have both. The methods disagree on it if two put it in opposite orders, each by more than any stated margin, and it's otherwise too close to tell if one is within that margin. Signs are counted likewise. A percentage is null where the mean size is within the margin. Agreement between methods doesn't show that they're right.", "quantities": [{"quantity": "the barrier from the start, in eV", "methods_and_checks": [{"for": ["Cl", "F"], "about": "Plane-wave PAW DFT, with waves that fade out about a cutoff of 510 eV and end at 561, the one k-point (¼, ¼, ¼) and 0.01 eV of Gaussian smearing. A learned potential proposed each route, and r²SCAN and HSE06 each relaxed its ends and its elastic band, unless a member's note says otherwise. The other hybrids are single points on HSE06's path, and the other functionals on r²SCAN's. Each member has its own lowest route, so the partner atoms can differ, as well as what the series changes. A route has a start and an end. Each is this route's own local minimum, with the reactants or the products side by side, and their lowest form can lie well under it. A site alone was relaxed once from the clean stack's structure, with no search for lower forms. Against 10 measured activation energies of H₂'s reaction with dangling bonds and of the H's loss, with zero-point terms, HSE06 was 0.35 eV off on average (16% of their size). That missed our marks, but beat predicting no change between like cases. The others' mean misses were: HISS 0.36 eV (17%), r²SCAN 0.39 eV (18%). At the Si and Ge of a channel, its barriers counted from H₂ in the gas were on average 0.33 eV too low (21%), and its energies to free an H atom 0.48 eV too high (18%). Some of the measured barriers count from H₂ dissolved in the oxide, which could move that first error by 0.1 eV (6%) either way. Those are all in Si, SiGe, SiC or SiO₂, and no other material's, passivant's or step's energy was checked."}, {"for": ["H"], "about": "Plane-wave PAW DFT, with waves that fade out about a cutoff of 510 eV and end at 561, the one k-point (¼, ¼, ¼) and 0.01 eV of Gaussian smearing. A learned potential proposed each route, and r²SCAN and HSE06 each relaxed its ends and its elastic band, unless a member's note says otherwise. The other hybrids are single points on HSE06's path, and the other functionals on r²SCAN's. Each member has its own lowest route, so the partner atoms can differ, as well as what the series changes. A route has a start and an end. Each is this route's own local minimum, with the reactants or the products side by side, and their lowest form can lie well under it. Against 10 measured activation energies of H₂'s reaction with dangling bonds and of the H's loss, with zero-point terms, HSE06 was 0.35 eV off on average (16% of their size). That missed our marks, but beat predicting no change between like cases. The others' mean misses were: HISS 0.36 eV (17%), r²SCAN 0.39 eV (18%). At the Si and Ge of a channel, its barriers counted from H₂ in the gas were on average 0.33 eV too low (21%), and its energies to free an H atom 0.48 eV too high (18%). Some of the measured barriers count from H₂ dissolved in the oxide, which could move that first error by 0.1 eV (6%) either way. Those are all in Si, SiGe, SiC or SiO₂, and no other material's, passivant's or step's energy was checked."}], "members": [{"member": "Cl", "note": "In HSE06 the path passes a well of at least 0.31 eV, which may come from a detour of the band, and only one of its tops was climbed. In r²SCAN another route's end, with the products placed otherwise, lies 0.09 eV under this one's, so the barrier from there is that much higher.", "HSE06": 1.61, "HISS": 1.63, "r²SCAN": 1.54, "r²SCAN+rVV10": 1.53, "RPBE": 1.61}, {"member": "F", "note": "In r²SCAN another route's start, with the reactants placed otherwise, lies 0.37 eV under this one's, so the barrier from there is that much higher. In r²SCAN another route's end, with the products placed otherwise, lies 0.08 eV under this one's, so the barrier from there is that much higher.", "HSE06": 0.86, "HISS": 0.98, "r²SCAN": 0.89, "r²SCAN+rVV10": 0.89, "RPBE": 0.72}, {"member": "H", "note": "In r²SCAN another route's start, with the reactants placed otherwise, lies 0.35 eV under this one's, so the barrier from there is that much higher.", "HSE06": 1.34, "HISS": 1.52, "r²SCAN": 1.29, "r²SCAN+rVV10": 1.28, "RPBE": 1.13}], "agreement": {"margin": 0.05, "all methods": {"on_each_member's_sign": {"agree": 3, "disagree": 0}, "on_each_pair's_order": {"agree": 3, "disagree": 0}}, "HISS against HSE06": {"on_each_member's_sign": {"agree": 3, "disagree": 0}, "on_each_pair's_order": {"agree": 3, "disagree": 0}, "mean_difference": 0.107, "mean_absolute_difference_as_percent_of_the_mean_size": 8.4, "mean_absolute_difference_in_changes_between_members_as_percent_of_their_mean_size": 21.3}, "r²SCAN against HSE06": {"on_each_member's_sign": {"agree": 3, "disagree": 0}, "on_each_pair's_order": {"agree": 3, "disagree": 0}, "mean_difference": -0.03, "mean_absolute_difference_as_percent_of_the_mean_size": 3.9, "mean_absolute_difference_in_changes_between_members_as_percent_of_their_mean_size": 13.3}, "r²SCAN+rVV10 against HSE06": {"on_each_member's_sign": {"agree": 3, "disagree": 0}, "on_each_pair's_order": {"agree": 3, "disagree": 0}, "mean_difference": -0.0367, "mean_absolute_difference_as_percent_of_the_mean_size": 4.5, "mean_absolute_difference_in_changes_between_members_as_percent_of_their_mean_size": 14.7}, "RPBE against HSE06": {"on_each_member's_sign": {"agree": 3, "disagree": 0}, "on_each_pair's_order": {"agree": 3, "disagree": 0}, "mean_difference": -0.117, "mean_absolute_difference_as_percent_of_the_mean_size": 9.2, "mean_absolute_difference_in_changes_between_members_as_percent_of_their_mean_size": 28.0}}}, {"quantity": "the reverse barrier, in eV", "methods_and_checks": [{"for": ["Cl", "F"], "about": "Plane-wave PAW DFT, with waves that fade out about a cutoff of 510 eV and end at 561, the one k-point (¼, ¼, ¼) and 0.01 eV of Gaussian smearing. A learned potential proposed each route, and r²SCAN and HSE06 each relaxed its ends and its elastic band, unless a member's note says otherwise. The other hybrids are single points on HSE06's path, and the other functionals on r²SCAN's. Each member has its own lowest route, so the partner atoms can differ, as well as what the series changes. A route has a start and an end. Each is this route's own local minimum, with the reactants or the products side by side, and their lowest form can lie well under it. A site alone was relaxed once from the clean stack's structure, with no search for lower forms. Against 10 measured activation energies of H₂'s reaction with dangling bonds and of the H's loss, with zero-point terms, HSE06 was 0.35 eV off on average (16% of their size). That missed our marks, but beat predicting no change between like cases. The others' mean misses were: HISS 0.36 eV (17%), r²SCAN 0.39 eV (18%). At the Si and Ge of a channel, its barriers counted from H₂ in the gas were on average 0.33 eV too low (21%), and its energies to free an H atom 0.48 eV too high (18%). Some of the measured barriers count from H₂ dissolved in the oxide, which could move that first error by 0.1 eV (6%) either way. Those are all in Si, SiGe, SiC or SiO₂, and no other material's, passivant's or step's energy was checked."}, {"for": ["H"], "about": "Plane-wave PAW DFT, with waves that fade out about a cutoff of 510 eV and end at 561, the one k-point (¼, ¼, ¼) and 0.01 eV of Gaussian smearing. A learned potential proposed each route, and r²SCAN and HSE06 each relaxed its ends and its elastic band, unless a member's note says otherwise. The other hybrids are single points on HSE06's path, and the other functionals on r²SCAN's. Each member has its own lowest route, so the partner atoms can differ, as well as what the series changes. A route has a start and an end. Each is this route's own local minimum, with the reactants or the products side by side, and their lowest form can lie well under it. Against 10 measured activation energies of H₂'s reaction with dangling bonds and of the H's loss, with zero-point terms, HSE06 was 0.35 eV off on average (16% of their size). That missed our marks, but beat predicting no change between like cases. The others' mean misses were: HISS 0.36 eV (17%), r²SCAN 0.39 eV (18%). At the Si and Ge of a channel, its barriers counted from H₂ in the gas were on average 0.33 eV too low (21%), and its energies to free an H atom 0.48 eV too high (18%). Some of the measured barriers count from H₂ dissolved in the oxide, which could move that first error by 0.1 eV (6%) either way. Those are all in Si, SiGe, SiC or SiO₂, and no other material's, passivant's or step's energy was checked."}], "members": [{"member": "Cl", "note": "In HSE06 the path passes a well of at least 0.31 eV, which may come from a detour of the band, and only one of its tops was climbed. In r²SCAN another route's end, with the products placed otherwise, lies 0.09 eV under this one's, so the barrier from there is that much higher.", "HSE06": 0.03, "HISS": 0.02, "r²SCAN": 0.03, "r²SCAN+rVV10": 0.03, "RPBE": 0.05}, {"member": "F", "note": "In r²SCAN another route's start, with the reactants placed otherwise, lies 0.37 eV under this one's, so the barrier from there is that much higher. In r²SCAN another route's end, with the products placed otherwise, lies 0.08 eV under this one's, so the barrier from there is that much higher.", "HSE06": 0.83, "HISS": 0.92, "r²SCAN": 0.82, "r²SCAN+rVV10": 0.81, "RPBE": 0.77}, {"member": "H", "note": "In r²SCAN another route's start, with the reactants placed otherwise, lies 0.35 eV under this one's, so the barrier from there is that much higher.", "HSE06": 1.95, "HISS": 2.14, "r²SCAN": 1.98, "r²SCAN+rVV10": 1.97, "RPBE": 1.9}], "agreement": {"margin": 0.05, "all methods": {"on_each_member's_sign": {"agree": 2, "disagree": 0, "too_close_to_tell": 1}, "on_each_pair's_order": {"agree": 3, "disagree": 0}}, "HISS against HSE06": {"on_each_member's_sign": {"agree": 2, "disagree": 0, "too_close_to_tell": 1}, "on_each_pair's_order": {"agree": 3, "disagree": 0}, "mean_difference": 0.09, "mean_absolute_difference_as_percent_of_the_mean_size": 10.3, "mean_absolute_difference_in_changes_between_members_as_percent_of_their_mean_size": 10.4}, "r²SCAN against HSE06": {"on_each_member's_sign": {"agree": 2, "disagree": 0, "too_close_to_tell": 1}, "on_each_pair's_order": {"agree": 3, "disagree": 0}, "mean_difference": 0.00667, "mean_absolute_difference_as_percent_of_the_mean_size": 1.4, "mean_absolute_difference_in_changes_between_members_as_percent_of_their_mean_size": 2.1}, "r²SCAN+rVV10 against HSE06": {"on_each_member's_sign": {"agree": 2, "disagree": 0, "too_close_to_tell": 1}, "on_each_pair's_order": {"agree": 3, "disagree": 0}, "mean_difference": 0.0, "mean_absolute_difference_as_percent_of_the_mean_size": 1.4, "mean_absolute_difference_in_changes_between_members_as_percent_of_their_mean_size": 2.1}, "RPBE against HSE06": {"on_each_member's_sign": {"agree": 2, "disagree": 0, "too_close_to_tell": 1}, "on_each_pair's_order": {"agree": 3, "disagree": 0}, "mean_difference": -0.03, "mean_absolute_difference_as_percent_of_the_mean_size": 4.6, "mean_absolute_difference_in_changes_between_members_as_percent_of_their_mean_size": 4.2}}}, {"quantity": "the reaction energy, in eV", "methods_and_checks": [{"for": ["Cl", "F"], "about": "Plane-wave PAW DFT, with waves that fade out about a cutoff of 510 eV and end at 561, the one k-point (¼, ¼, ¼) and 0.01 eV of Gaussian smearing. A learned potential proposed each route, and r²SCAN and HSE06 each relaxed its ends and its elastic band, unless a member's note says otherwise. The other hybrids are single points on HSE06's path, and the other functionals on r²SCAN's. Each member has its own lowest route, so the partner atoms can differ, as well as what the series changes. A route has a start and an end. Each is this route's own local minimum, with the reactants or the products side by side, and their lowest form can lie well under it. A site alone was relaxed once from the clean stack's structure, with no search for lower forms. Against 10 measured activation energies of H₂'s reaction with dangling bonds and of the H's loss, with zero-point terms, HSE06 was 0.35 eV off on average (16% of their size). That missed our marks, but beat predicting no change between like cases. The others' mean misses were: HISS 0.36 eV (17%), r²SCAN 0.39 eV (18%). At the Si and Ge of a channel, its barriers counted from H₂ in the gas were on average 0.33 eV too low (21%), and its energies to free an H atom 0.48 eV too high (18%). Some of the measured barriers count from H₂ dissolved in the oxide, which could move that first error by 0.1 eV (6%) either way. Those are all in Si, SiGe, SiC or SiO₂, and no other material's, passivant's or step's energy was checked."}, {"for": ["H"], "about": "Plane-wave PAW DFT, with waves that fade out about a cutoff of 510 eV and end at 561, the one k-point (¼, ¼, ¼) and 0.01 eV of Gaussian smearing. A learned potential proposed each route, and r²SCAN and HSE06 each relaxed its ends and its elastic band, unless a member's note says otherwise. The other hybrids are single points on HSE06's path, and the other functionals on r²SCAN's. Each member has its own lowest route, so the partner atoms can differ, as well as what the series changes. A route has a start and an end. Each is this route's own local minimum, with the reactants or the products side by side, and their lowest form can lie well under it. Against 10 measured activation energies of H₂'s reaction with dangling bonds and of the H's loss, with zero-point terms, HSE06 was 0.35 eV off on average (16% of their size). That missed our marks, but beat predicting no change between like cases. The others' mean misses were: HISS 0.36 eV (17%), r²SCAN 0.39 eV (18%). At the Si and Ge of a channel, its barriers counted from H₂ in the gas were on average 0.33 eV too low (21%), and its energies to free an H atom 0.48 eV too high (18%). Some of the measured barriers count from H₂ dissolved in the oxide, which could move that first error by 0.1 eV (6%) either way. Those are all in Si, SiGe, SiC or SiO₂, and no other material's, passivant's or step's energy was checked."}], "members": [{"member": "Cl", "note": "In HSE06 the path passes a well of at least 0.31 eV, which may come from a detour of the band, and only one of its tops was climbed. In r²SCAN another route's end, with the products placed otherwise, lies 0.09 eV under this one's, so the barrier from there is that much higher.", "HSE06": 1.57, "HISS": 1.61, "r²SCAN": 1.51, "r²SCAN+rVV10": 1.5, "RPBE": 1.56}, {"member": "F", "note": "In r²SCAN another route's start, with the reactants placed otherwise, lies 0.37 eV under this one's, so the barrier from there is that much higher. In r²SCAN another route's end, with the products placed otherwise, lies 0.08 eV under this one's, so the barrier from there is that much higher.", "HSE06": 0.02, "HISS": 0.07, "r²SCAN": 0.07, "r²SCAN+rVV10": 0.08, "RPBE": -0.06}, {"member": "H", "note": "In r²SCAN another route's start, with the reactants placed otherwise, lies 0.35 eV under this one's, so the barrier from there is that much higher.", "HSE06": -0.61, "HISS": -0.61, "r²SCAN": -0.68, "r²SCAN+rVV10": -0.68, "RPBE": -0.76}], "agreement": {"margin": 0.05, "all methods": {"on_each_member's_sign": {"agree": 2, "disagree": 1}, "on_each_pair's_order": {"agree": 3, "disagree": 0}}, "HISS against HSE06": {"on_each_member's_sign": {"agree": 2, "disagree": 0, "too_close_to_tell": 1}, "on_each_pair's_order": {"agree": 3, "disagree": 0}, "mean_difference": 0.03, "mean_absolute_difference_as_percent_of_the_mean_size": 4.1, "mean_absolute_difference_in_changes_between_members_as_percent_of_their_mean_size": 2.3}, "r²SCAN against HSE06": {"on_each_member's_sign": {"agree": 2, "disagree": 0, "too_close_to_tell": 1}, "on_each_pair's_order": {"agree": 3, "disagree": 0}, "mean_difference": -0.0267, "mean_absolute_difference_as_percent_of_the_mean_size": 8.2, "mean_absolute_difference_in_changes_between_members_as_percent_of_their_mean_size": 5.5}, "r²SCAN+rVV10 against HSE06": {"on_each_member's_sign": {"agree": 2, "disagree": 0, "too_close_to_tell": 1}, "on_each_pair's_order": {"agree": 3, "disagree": 0}, "mean_difference": -0.0267, "mean_absolute_difference_as_percent_of_the_mean_size": 9.1, "mean_absolute_difference_in_changes_between_members_as_percent_of_their_mean_size": 6.0}, "RPBE against HSE06": {"on_each_member's_sign": {"agree": 2, "disagree": 0, "too_close_to_tell": 1}, "on_each_pair's_order": {"agree": 3, "disagree": 0}, "mean_difference": -0.08, "mean_absolute_difference_as_percent_of_the_mean_size": 10.9, "mean_absolute_difference_in_changes_between_members_as_percent_of_their_mean_size": 6.4}}}, {"quantity": "the top's height over the separated reactants, with the site neutral, any molecule in the gas and any carrier at the band edge of Si, in eV", "methods_and_checks": [{"for": ["Cl", "F"], "about": "Plane-wave PAW DFT, with waves that fade out about a cutoff of 510 eV and end at 561, the one k-point (¼, ¼, ¼) and 0.01 eV of Gaussian smearing. A learned potential proposed each route, and r²SCAN and HSE06 each relaxed its ends and its elastic band, unless a member's note says otherwise. The other hybrids are single points on HSE06's path, and the other functionals on r²SCAN's. Each member has its own lowest route, so the partner atoms can differ, as well as what the series changes. A route has a start and an end. Each is this route's own local minimum, with the reactants or the products side by side, and their lowest form can lie well under it. A site alone was relaxed once from the clean stack's structure, with no search for lower forms. Against 10 measured activation energies of H₂'s reaction with dangling bonds and of the H's loss, with zero-point terms, HSE06 was 0.35 eV off on average (16% of their size). That missed our marks, but beat predicting no change between like cases. The others' mean misses were: HISS 0.36 eV (17%), r²SCAN 0.39 eV (18%). At the Si and Ge of a channel, its barriers counted from H₂ in the gas were on average 0.33 eV too low (21%), and its energies to free an H atom 0.48 eV too high (18%). Some of the measured barriers count from H₂ dissolved in the oxide, which could move that first error by 0.1 eV (6%) either way. Those are all in Si, SiGe, SiC or SiO₂, and no other material's, passivant's or step's energy was checked."}, {"for": ["H"], "about": "Plane-wave PAW DFT, with waves that fade out about a cutoff of 510 eV and end at 561, the one k-point (¼, ¼, ¼) and 0.01 eV of Gaussian smearing. A learned potential proposed each route, and r²SCAN and HSE06 each relaxed its ends and its elastic band, unless a member's note says otherwise. The other hybrids are single points on HSE06's path, and the other functionals on r²SCAN's. Each member has its own lowest route, so the partner atoms can differ, as well as what the series changes. A route has a start and an end. Each is this route's own local minimum, with the reactants or the products side by side, and their lowest form can lie well under it. Against 10 measured activation energies of H₂'s reaction with dangling bonds and of the H's loss, with zero-point terms, HSE06 was 0.35 eV off on average (16% of their size). That missed our marks, but beat predicting no change between like cases. The others' mean misses were: HISS 0.36 eV (17%), r²SCAN 0.39 eV (18%). At the Si and Ge of a channel, its barriers counted from H₂ in the gas were on average 0.33 eV too low (21%), and its energies to free an H atom 0.48 eV too high (18%). Some of the measured barriers count from H₂ dissolved in the oxide, which could move that first error by 0.1 eV (6%) either way. Those are all in Si, SiGe, SiC or SiO₂, and no other material's, passivant's or step's energy was checked."}], "members": [{"member": "Cl", "note": "In HSE06 the path passes a well of at least 0.31 eV, which may come from a detour of the band, and only one of its tops was climbed. In r²SCAN another route's end, with the products placed otherwise, lies 0.09 eV under this one's, so the barrier from there is that much higher.", "HSE06": 1.65, "HISS": 1.6, "r²SCAN": 1.37, "r²SCAN+rVV10": 1.15, "RPBE": 2.11}, {"member": "F", "note": "In r²SCAN another route's start, with the reactants placed otherwise, lies 0.37 eV under this one's, so the barrier from there is that much higher. In r²SCAN another route's end, with the products placed otherwise, lies 0.08 eV under this one's, so the barrier from there is that much higher.", "HSE06": 1.33, "HISS": 1.39, "r²SCAN": 1.09, "r²SCAN+rVV10": 0.87, "RPBE": 1.69}, {"member": "H", "note": "In r²SCAN another route's start, with the reactants placed otherwise, lies 0.35 eV under this one's, so the barrier from there is that much higher.", "HSE06": 1.73, "HISS": 1.85, "r²SCAN": 1.47, "r²SCAN+rVV10": 1.25, "RPBE": 1.98}], "agreement": {"margin": 0.05, "all methods": {"on_each_member's_sign": {"agree": 3, "disagree": 0}, "on_each_pair's_order": {"agree": 2, "disagree": 1}}, "HISS against HSE06": {"on_each_member's_sign": {"agree": 3, "disagree": 0}, "on_each_pair's_order": {"agree": 3, "disagree": 0}, "mean_difference": 0.0433, "mean_absolute_difference_as_percent_of_the_mean_size": 4.9, "mean_absolute_difference_in_changes_between_members_as_percent_of_their_mean_size": 42.5}, "r²SCAN against HSE06": {"on_each_member's_sign": {"agree": 3, "disagree": 0}, "on_each_pair's_order": {"agree": 3, "disagree": 0}, "mean_difference": -0.26, "mean_absolute_difference_as_percent_of_the_mean_size": 16.6, "mean_absolute_difference_in_changes_between_members_as_percent_of_their_mean_size": 10.0}, "r²SCAN+rVV10 against HSE06": {"on_each_member's_sign": {"agree": 3, "disagree": 0}, "on_each_pair's_order": {"agree": 3, "disagree": 0}, "mean_difference": -0.48, "mean_absolute_difference_as_percent_of_the_mean_size": 30.6, "mean_absolute_difference_in_changes_between_members_as_percent_of_their_mean_size": 10.0}, "RPBE against HSE06": {"on_each_member's_sign": {"agree": 3, "disagree": 0}, "on_each_pair's_order": {"agree": 2, "disagree": 1}, "mean_difference": 0.357, "mean_absolute_difference_as_percent_of_the_mean_size": 22.7, "mean_absolute_difference_in_changes_between_members_as_percent_of_their_mean_size": 52.5}}}]}